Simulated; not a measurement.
{"formula": "KCoF3", "space_group": "Pm-3m", "property": "relaxed structure and ground state", "method": {"name": "vdW-DF2", "program": "VASP 6.6.1", "in_general": "The crystal is relaxed with density functional theory in VASP, a plane-wave PAW code, using vdW-DF2, a nonlocal van der Waals functional, with spin. DFT starts from a learned potential's guess (PET-MAD or PET-OMat) where that lies near the starting structure, and from the starting structure too where the guess goes far. A few collinear magnetic orders are tried wherever a moment survives, and the relaxation keeps the starting symmetry unless such an order lowers it. All this is at 0 K, for perfectly ordered crystals, without zero-point energy, spin–orbit coupling or a Hubbard U. VASP gives the energies, forces and stresses, and our own optimiser moves the atoms and the cell, with the stress corrected for the finite cutoff.", "caveats": ["This functional's exchange is a GGA's, which makes a magnetic insulator's gap far too narrow, or closes it. In our test rev-vdW-DF2 gave NiCl₂ 1.0 eV, where HSE06 gave 4.2."]}, "notes": ["This functional's exchange is a GGA's, which makes a magnetic insulator's gap far too narrow, or closes it. In our test rev-vdW-DF2 gave NiCl₂ 1.0 eV, where HSE06 gave 4.2."], "caution": "Some of these results are doubtful; see the notes after them.", "structure": {"cell": {"a": 4.155}, "sites": [["K", "1a", 0, 0, 0], ["Co", "1b", 0.5, 0.5, 0.5], ["F", "3c", 0, 0.5, 0.5]], "relaxed_in": "vdW-DF2", "starting_structure": "a measured one from the Crystallography Open Database", "before_relaxation": {"space_group": "Pm-3m", "cell": {"a": 4.071}, "sites": [["K", "1a", 0, 0, 0], ["Co", "1b", 0.5, 0.5, 0.5], ["F", "3c", 0, 0.5, 0.5]]}}, "values": {"volume_Å3_per_atom": 14.35, "density_g_per_cm3": 3.59, "formation_energy_eV_per_atom": -2.569, "band_gap_eV": 0.93, "least_direct_gap_eV": 0.94, "magnetic_order": "antiferromagnetic", "net_spin_moment_μB_per_formula_unit": 0.0, "largest_atomic_spin_moment_μB": 2.51}, "measured": ["Measured at an unlisted temperature: a = 4.071 Å (Knox, Acta Crystallographica 14, 583, 1961; COD 2310428). The relaxed volume is 6.3% larger."], "notes_on_the_results": {"notes": ["Relaxed KCoF₃: space group Pm-3m, 5 atoms in the primitive cell, 14.35 Å³ per atom, 3.59 g/cm³", "Neighbours: K has 12 F at 2.94 Å [KF₁₂ cuboctahedron]. Co has 6 F at 2.08 Å [CoF₆ octahedron]. F has 2 Co at 2.08 Å (180° apart) and 4 K at 2.94 Å. The shortest K–Co distance is 3.60 Å.", "Formation energy: −2.569 eV per atom, from bcc K (space group Im-3m), ferromagnetic hcp Co (space group P6_3/mmc) and F₂ molecules.", "Magnetism: antiferromagnetic, with no net moment. Spins are opposed in all of the Co–Co pairs at 4.16 Å and in none at 5.88 Å. The spins form alternating (111) layers, 2.4 Å apart. The pairs that F bridges at over 140° are Co–F–Co at 4.16 Å (180°), all opposed. The moments within atomic spheres, whose radii are about 0.4 of each atom's shortest bond and so grow with it, are Co ±2.51 μB.", "This is the lowest state found from 19 collinear starts. On one structure close to the final one, rougher runs with fewer k-points give the states these energies in meV per Co, by the share of Co–Co pairs that are opposed: this order (all at 4.16 Å), −265; 2/3 at 4.16 Å, −231; 1/3 at 4.16 Å, −22; parallel, 0. With the full k-points, this state lies 97 meV per Co below parallel spins. Its orbitals stay ordered only under a strain of 1.5%, more than they cause, so that was kept, and its energy is a little above its minimum. In the list, the states at −22 and 0 are metals.", "The starting symmetry leaves electrons in a partly filled degenerate level, so strains that split it were tried too, and led to this state. Parallel spins weren't found with it split alike, so the difference between the two isn't a coupling of spins alone, and isn't counted as one.", "That distortion strains the crystal by up to 1.5%, which is averaged out in the structure above.", "Band gap (vdW-DF2): 0.93 eV, indirect. The least direct gap is 0.94 eV. That is in the zone of the magnetic cell, which is twice as large as the crystal's primitive cell and folds its bands."]}, "run_times": {"this_calculation": ["VASP, vdW-DF2 single point, 28 runs: from 19 s (5 atoms, 128 k-points, spin-polarised, light settings) to 9.8 min (10 atoms, 192 k-points, spin-polarised) on 16 vCPUs, summing to 41 min.", "The learned potential PET-OMat, finite-difference Hessian to precondition DFT's relaxation, 7 runs: from 8 s to 12 s (both of those: 10 atoms) on 4 vCPUs (Intel Xeon), summing to 71 s.", "VASP, vdW-DF2 relaxation, 7 runs (spin-polarised): from 80 s (5 atoms, 256 k-points, 3 steps) to 56 min (10 atoms, 4×4×4 k-mesh, 14 steps) on 16 vCPUs, summing to 2.1 h.", "VASP, vdW-DF2 single point with band energies (10 atoms, 5×5×5 k-mesh, bands at 131 k-points, spin-polarised): 2.0 min on 16 vCPUs (AMD EPYC).", "Together these used 45 vCPU-hours."]}}